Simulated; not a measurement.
{"formula": "Sr3CaSn4O12", "space_group": "Pm", "property": "surface energy and band edges", "of": {"face": "(0 0 1)", "terminations": ["2 O, with Ca at 0.97 Å beneath it as cut", "2 O, with SrO at 1.03 Å and 2 Sn at 1.25 Å beneath it as cut"]}, "method": {"name": "r²SCAN on a slab", "program": "dft"}, "notes": ["The slab's two sides differ, so its energy and stress are their means, and any pair of numbers is in the order of the terminations.", "The slab is bare and stoichiometric. A learned potential (PET-OMat) chose its cut.", "The values leave out spin–orbit coupling.", "The remaining notes are on the crystal's structure and ground state.", "The gap in r²SCAN is typically 20 to 30% too narrow, by our tests."], "caution": "Some of these results are doubtful; see the notes after them.", "values": {"mean_surface_energy_J_per_m2": null, "ionisation_energy_eV": null, "electron_affinity_eV": null}, "structure": {"cell": {"a": 5.672, "b": 8.047, "c": 5.721, "beta": 89.93}, "sites": [["Sr", "1a", 0, 0, 0], ["Sr", "1a", 0.4836, 0, 0.4932], ["Sr", "1b", 0.4975, 0.5, 0.5594], ["Ca", "1b", 0.9841, 0.5, 0.0738], ["Sn", "2c", 0.4922, 0.2523, 0.0279], ["Sn", "2c", 0.993, 0.2517, 0.5307], ["O", "1a", 0.5627, 0, 0.0372], ["O", "1a", 0.9206, 0, 0.5507], ["O", "1b", 0.0632, 0.5, 0.4916], ["O", "1b", 0.4007, 0.5, 0.0158], ["O", "2c", 0.2069, 0.2113, 0.244], ["O", "2c", 0.2836, 0.2151, 0.7393], ["O", "2c", 0.708, 0.288, 0.3127], ["O", "2c", 0.787, 0.299, 0.8224]], "relaxed_in": "r²SCAN", "starting_structure": "a calculated one from the Materials Project", "slab": {"atoms": 60, "thickness_A": 17.2, "surface_cell": {"a": 5.67, "b": 8.05, "gamma": 90.0}}}, "ground_state": {"method": "r²SCAN", "program": "dft", "energy_above_hull_meV_per_atom": 8, "magnetic_order": "none"}, "notes_on_the_results": {"notes": ["As cut, the slab has an electric field inside, from a polar cut or from charge that passes between its sides, and it wasn't relaxed. Another termination of this face needn't have one. Such a field tilts a slab's levels, and makes its energy depend on its thickness. So its figures are unreliable, and none is given as a value.", "The cut breaks 8.8 Sn–O (2.06 Å), 8.8 Sr–O (2.65 to 3.16 Å) and 6.6 Ca–O (2.43 to 2.69 Å) bonds per nm², besides 2.2 Sr–O (3.18 Å) contacts, for the two new faces together."], "on_the_method": {"known_error": "None applies, since it gives no value."}}, "run_times": {"this_property": ["The learned potential PET-OMat, first guess at the structure, which DFT may not use (20 atoms): 10 s on 4 vCPUs (AMD EPYC).", "The learned potential PET-OMat, screening and relaxations of candidate slabs, 5 runs (at most 128 atoms): from 1.7 min (1 face) to 7.4 min (13 faces) on 16 vCPUs (AMD EPYC), summing to 19 min.", "r²SCAN single point, 20 runs: from 21 s (40 atoms, 9 k-points, cell with vacuum) to 11 min (100 atoms, 60 k-points, cell with vacuum) on 16 vCPUs, summing to 32 min.", "r²SCAN single point, 5 runs (20 atoms): from 16 s (48 k-points) to 42 s (72 k-points) on 4 vCPUs (Intel Xeon), summing to 2.5 min.", "r²SCAN relaxation in a fixed cell, 6 runs (cell with vacuum): from 34 s (40 atoms, 9 k-points, 6 steps) to 96 s (100 atoms, 6 k-points, 7 steps) on 16 vCPUs (Intel Xeon), summing to 5.7 min.", "r²SCAN single point with band energies, 3 runs (cell with vacuum): from 2.1 min (60 atoms, 16 k-points, bands at 38 k-points) to 9.3 min (100 atoms, 12 k-points, bands at 22 k-points) on 16 vCPUs (Intel Xeon), summing to 15 min.", "r²SCAN single point with band energies, 2 runs (20 atoms, bands at 1 k-point): 13 s (32 k-points) and 13 s (36 k-points) on 4 vCPUs (Intel Xeon).", "HSE06 single point (20 atoms, 32 k-points): 26 s on 16 vCPUs (AMD EPYC).", "HSE06 single point, 3 runs (cell with vacuum): from 39 s (40 atoms, 9 k-points) to 2.6 min (60 atoms, 6 k-points) on 16 vCPUs, summing to 5.0 min.", "Together these used 21 vCPU-hours.", "These runs were for 9 cuts of its faces together."]}}